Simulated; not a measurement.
{"formula": "CsSnI2Br", "space_group": "P4/mmm", "property": "refractive index and optical absorption", "method": {"name": "r²SCAN with spin–orbit coupling, by independent particles, without excitons, local fields or phonons", "program": "dft"}, "notes": ["Optical spectrum by independent particles, in the DFT code with r²SCAN and spin–orbit coupling, on the structure that r²SCAN+rVV10 relaxed, without excitons, local fields or phonons. Each transition is smeared by 0.1 eV, which limits how well an onset is placed.", "The remaining notes are on the crystal's structure and ground state.", "With spin–orbit coupling a gap in r²SCAN+rVV10 is usually too narrow, so it needn't be nearer the real one than the gap without."], "caution": "Some of these results are doubtful; see the notes after them.", "structure": {"cell": {"a": 6.177, "c": 5.751}, "sites": [["Cs", "1a", 0, 0, 0], ["Sn", "1d", 0.5, 0.5, 0.5], ["I", "2e", 0, 0.5, 0.5], ["Br", "1c", 0.5, 0.5, 0]], "relaxed_in": "r²SCAN+rVV10", "starting_structure": "a calculated one, made by putting other elements into a structure from the Materials Project or the Crystallography Open Database and relaxing it with the learned potential PET-OMat"}, "values": {"refractive_index_at_589_nm": null, "onset_of_direct_absorption_at_1_per_μm_eV": null}, "ground_state": {"method": "r²SCAN+rVV10", "program": "dft", "energy_above_hull_meV_per_atom": 25, "magnetic_order": "none"}, "notes_on_the_results": {"notes": ["Since the spectrum couldn't be moved to HSE06's gap, none of the figures in these notes is given as a value.", "The coupling has inverted r²SCAN's bands, as their symmetry shows, so the gap has closed and opened again. A shift would move such a gap the wrong way. So the spectrum isn't moved to HSE06's gap. r²SCAN's least direct gap is 0.03 eV with the coupling and 0.28 without, and its band gap 0.03 and 0.28.", "Averaged over polarisations, absorption reaches 1 per μm (10⁴ cm⁻¹) at 0.03 eV, which is at the band gap of 0.03 eV, and 10 per μm at 0.15 eV. At 589 nm (2.10 eV) it is 24 per μm.", "The polarisations' onsets lie close together: their spread, from where one reaches 1 per μm to where all do, is 0.01 eV.", "Up to 7 eV, the mean ε₂, smoothed by 0.1 eV, has peaks of 47 at 0.1 eV, 3.4 at 0.7 eV and 6.5 at 1.8 eV.", "With the ions held, the mean permittivity is 150.90 in the static limit, for a long-wave index of 12.28 and a birefringence of 5.922. At 589 nm the mean refractive index is 2.69 (2.68 across c and 2.72 along c), with a birefringence of 0.038. That photon's energy lies above the direct gap, so the index there is the real part of a complex one, and can change fast with the wavelength. The mean index doesn't rise from 656 nm to 486, where it is 2.60 and 2.40, so it has no Abbe number.", "Sunlight (AM1.5G) offers 69.0 mA/cm² above the band gap of 0.03 eV, of which a film 500 nm thick on a mirror, with no reflection at its front, absorbs 65.3. With only the radiative loss of a perfect absorber with that gap, the film's efficiency would be 0.1%.", "Without the coupling, by the same functional and shift, absorption would reach 1 per μm at 0.28 eV, which is at its band gap of 0.28 eV; the spread between polarisations would be 0.33 eV; at 589 nm the absorption would be 26 per μm and the index 2.71; the film's efficiency would be 3.7%.", "With the coupling the unshifted direct gap is under 0.15 eV. In this sum one k-point at so narrow a gap stands for its whole cell of the mesh, or is missed, so the absorption near the edge and the permittivity can be out several times over.", "The remaining notes are on the crystal's structure and ground state.", "The crystal's relaxation began in space group Cm with 5 atoms in the primitive cell, and ended within 0.03 Å of the higher symmetry of space group P4/mmm.", "In r²SCAN+rVV10, a gap as narrow as this crystal's is often half the real one, or less."], "on_the_method": {"known_error": "Our tests don't cover a spectrum that fails its checks."}}, "run_times": {"this_property": ["r²SCAN single point, 2 runs (5 atoms): 11 s (48 k-points) and 14 s (180 k-points) on 4 vCPUs (Intel Xeon).", "r²SCAN single point with band energies, 3 runs (5 atoms, 96 k-points): from 18 s (bands at 5 k-points) to 43 s (bands at 162 k-points) on 4 vCPUs (Intel Xeon), summing to 85 s.", "HSE06 single point with band energies, 2 runs (5 atoms, 75 k-points): 22 s (bands at 5 k-points) and 41 s (bands at 4 k-points) on 16 vCPUs (Intel Xeon).", "r²SCAN+SOC single point with band energies (5 atoms, 75 k-points, with a search for the band edges over many further k-points): 19 s on 16 vCPUs (Intel Xeon).", "r²SCAN+SOC ground state and band symmetries (5 atoms, 96 k-points): 38 s on 16 vCPUs (Intel Xeon).", "r²SCAN+SOC single point with independent-particle optics (5 atoms, 256 k-points, 2,048-point k-mesh for the optics, 138 bands): 6.4 min on 16 vCPUs (Intel Xeon).", "r²SCAN single point with independent-particle optics (5 atoms, 256 k-points, 2,048-point k-mesh for the optics, 69 bands): 69 s on 16 vCPUs (Intel Xeon).", "r²SCAN single point with independent-particle optics (5 atoms, 144 k-points, 36-point k-mesh for the optics, 69 bands, k·p interpolation between the k-points): 54 s on 4 vCPUs (Intel Xeon).", "Together these used 2.7 vCPU-hours."]}}